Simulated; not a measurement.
{"formula": "MoCrMn", "space_group": "Imma", "property": "magnetic ordering temperature, exchange couplings and magnons", "method": {"name": "r²SCAN linear response, with a classical Monte Carlo", "program": "The DFT code and UppASD 6.0.2"}, "notes": ["The spins are turned slightly, with all the electrons free to relax, and the energy is mapped on E = −Σ J e·e over pairs of unit vectors, so a positive J favours parallel spins.", "The model leaves out anisotropy, which can hold a collinear order against a small gain.", "The Curie–Weiss temperature is much rougher than an ordering temperature, and can have the wrong sign where couplings compete.", "A coupling's neighbours are the number of such pairs that an atom of its first site has, on average.", "The remaining notes are on the crystal's structure and ground state.", "r²SCAN puts the magnetic metals Cr, Fe and Co too low in energy beside many of their compounds, so one that has been made can seem unstable, most of all where that element is among its competing phases.", "r²SCAN can give a metal moments that are too large, or that the real one lacks, and can choose the wrong order."], "caution": "Some of these results are doubtful; see the notes after them.", "values": {"curie_temperature_K": null, "mean_field_temperature_K": null, "curie_weiss_temperature_K": -509, "model_keeps_the_order": false, "magnon_bandwidth_meV": null, "mean_spins_with_what_they_induce_μB": {"Cr": 0.74, "Mn": 2.32}, "chief_couplings": [{"pair": "Cr–Cr", "distance_Å": 2.36, "neighbours": 2, "spins": "parallel", "J_meV": -23.6}, {"pair": "Cr–Cr", "distance_Å": 4.16, "neighbours": 4, "spins": "parallel", "J_meV": -2.5}, {"pair": "Cr–Mn", "distance_Å": 2.39, "neighbours": 4, "spins": "opposed", "J_meV": -25.7}, {"pair": "Cr–Mn", "distance_Å": 4.11, "neighbours": 4, "spins": "opposed", "J_meV": -2.1}, {"pair": "Mn–Mn", "distance_Å": 2.46, "neighbours": 2, "spins": "parallel", "J_meV": -17.8}, {"pair": "Mn–Mn", "distance_Å": 4.1, "neighbours": 4, "spins": "parallel", "J_meV": 9.1}, {"pair": "Mn–Mn", "distance_Å": 4.79, "neighbours": 4, "spins": "parallel", "J_meV": -11.4}, {"pair": "Mn–Mn", "distance_Å": 4.79, "neighbours": 4, "spins": "parallel", "J_meV": -1.6}, {"pair": "Mn–Mn", "distance_Å": 4.93, "neighbours": 2, "spins": "parallel", "J_meV": 13.6}, {"pair": "Mn–Mn", "distance_Å": 5.33, "neighbours": 4, "spins": "parallel", "J_meV": -8.5}]}, "structure": {"cell": {"a": 4.721, "b": 4.929, "c": 6.713}, "sites": [["Mo", "4e", 0, 0.25, 0.626], ["Cr", "4c", 0.25, 0.25, 0.25], ["Mn", "4a", 0, 0, 0]], "relaxed_in": "r²SCAN", "starting_structure": "a calculated one from the Alexandria database"}, "ground_state": {"method": "r²SCAN", "program": "dft", "energy_above_hull_meV_per_atom": 226, "magnetic_order": "ferrimagnetic", "kind_of_order_is_decided_in_this_method": false}, "notes_on_the_results": {"notes": ["In this calculation it is a metal. The moment on Mo (0.14 μB) counts as induced, and not as a spin. Induced moments are by Hirshfeld's partitioning.", "All of one atom's couplings add up to: Cr +61.3, Mn +71.4 meV. In such a sum each counts as positive where it favours this order. The model fades them out between 12 and 24 Å, and each sum is of the faded ones, though the chief couplings are given whole. Couplings that aren't listed change these sums markedly. In the model, parallel spins lie 128 meV per spin above this order, with the structure held.", "Cooled in UppASD, the model ends in another collinear order, 30 meV per spin below this order. That gain is 47.2% of the cooled state's energy. In that state the Cr–Mn pairs at 2.39 Å that are opposed in this order have a mean cosine of 0.00, and the Mn–Mn pairs at 4.79 Å that are parallel in this order have a mean cosine of −1.00.", "In a classical Monte Carlo (UppASD) the cooled state orders at 563 K, against 718 K in mean field. Since that state isn't the collinear order that was calculated, neither of its temperatures is given as a value. Couplings from small turns may not hold so far from the calculated order, so they suggest only that turning some spins would lower it. Pairs with the small moments of Cr carry 58% of the couplings. Such moments change their size as they turn, which the model leaves out, so the temperatures are rough. In a ferrimagnet the Curie–Weiss temperature describes only the susceptibility far above the transition, and says little about the transition itself.", "The response is on a k-mesh of 1,331 points, with a smearing of 0.1 eV.", "A metal's distant couplings converge slowly. In our test on 142 metals of up to 16 atoms, by the force theorem, a k-mesh 1.5 times as fine, with the couplings faded out by 36 Å, changed the mean-field temperature by a median 1%. It changed those stiffnesses and magnon speeds that we would give as values by a median 3%, and one in ten by over 14%, and it reversed the order's stability against small turns in 9 of the metals.", "The remaining notes are on the crystal's structure and ground state.", "The magnetic order is undecided, since the lowest states are too close to rank with confidence."]}, "run_times": {"this_property": ["r²SCAN single point (6 atoms, 192 k-points, spin-polarised, light settings): 13 s on 4 vCPUs (Intel Xeon).", "r²SCAN single point with exchange couplings (6 atoms, 11×11×11 k-mesh, spin-polarised): 22 min on 8 vCPUs (Intel Xeon).", "UppASD, classical Heisenberg Monte Carlo temperature scan with the model's ground state (4 spins and 5,884 couplings per cell, supercells of some thousands of spins): 14 min on 4 vCPUs (AMD EPYC).", "Together these used 3.8 vCPU-hours."]}}